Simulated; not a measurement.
{"material": "amorphous SiO₂/largely crystalline HfO₂ with an oxide layer of 50% Ga and 50% V", "family": "dipole layers between amorphous silica and largely crystalline hafnia", "design": {"dopant": "V", "codopant": "Ga", "share": 50}, "added_cations_1e14_per_cm2": {"Ga": 3.63, "V": 3.63}, "method": "Learned potentials made this structure. NEP89 quenched the two films, and PET-MAD relaxed them, and then, with every mass set to 25 u, melted the middle of the stack at 5000 K, held it at 3200 K for 4.5 ps, cooled it to 1400 K in 9 ps and then to 100 K, and relaxed it. r²SCAN at 500 eV (PAW, Γ point, dipole correction) then relaxed it for up to 12 steps, towards 0.12 eV/Å. Atoms tagged 0 stayed where the potentials put them, and those tagged 2 moved as one body. The undoped stacks' and crystalline oxides' values were calculated beforehand in the DFT code, with the same PAW files. A threshold shift is the vacuum step of a blank, which is the same stack with a layer of HfO₂, less this stack's.", "check_against_measurements": "This method missed its check: for six elements, differences between mean shifts were 0.32 V off, where 0.25 was allowed and predicting no change gives 0.44. That supports a large change's direction, and not its size. The other quantities are unchecked. No measured shift was compared for Ga. No measured shift was compared for V.", "limits": "There is no silicon channel, gate metal or fixed charge, and the layer was put at the interface by hand. The potentials have no explicit long-range electrostatics. PET-MAD's energies favour large dipoles more than r²SCAN's do, so it probably exaggerates differences between layers. The slab's free faces can set its gap. The melt's height is fixed by an assumed volume for each oxide, which the added thickness mostly repeats.", "note": "This is one small glass. Its step scatters from glass to glass by 0.6 to 1.2 V, depending on the layer, so only the mean of many is a prediction. A state's shares are as the DFT code divides it among the atoms, and another division would give other shares.", "zero_of_the_shifts": "The blank only adds HfO₂ to HfO₂, which should shift nothing, yet its vacuum step lies 0.26 ± 0.05 V from that of the stack with no layer, for an unknown cause. So the zero of these shifts is unsure by about that much, and those from the blank were mostly more negative than the measured ones. This layer's mean shift is negative from the blank and positive from the stack with no layer, so the calculation doesn't show which way it moves a threshold.", "threshold_shift_of_all_cells_V": {"mean": -0.063, "standard_error": 0.073, "cells": 124, "mean_from_the_stack_with_no_layer": 0.216}, "r2SCAN": {"vacuum_step_hafnia_less_silica_eV": -1.622, "slab_gap_eV": 2.564, "highest_filled_state_shares": {"O": 0.94, "Si": 0.0, "Hf": 0.01, "V": 0.01, "Ga": 0.05}, "lowest_empty_state_shares": {"O": 0.26, "Si": 0.01, "Hf": 0.01, "V": 0.72, "Ga": 0.0}, "threshold_shift_V": 0.346, "largest_force_left_eV_per_angstrom": 0.05, "dopants": {"Ga": {"effective_coordination_number": 4.01, "oxygen_bond_angstrom": 1.861, "share_of_its_oxygens_on_Si": 0.33, "share_of_its_oxygens_on_Hf": 0.33}, "V": {"effective_coordination_number": 3.7, "oxygen_bond_angstrom": 1.702, "share_of_its_oxygens_on_Si": 0.23, "share_of_its_oxygens_on_Hf": 0.23}}, "Si_O_Si_bridges": 44, "oxygens_on_one_Si": 8, "O_O_bonds": 0}, "structure_from_the_learned_potentials": {"cell_angstrom": [10.5, 10.5, 29.0], "elements": "O O O O O O Si O Si Si Si O O O O O Si Si Si O O O O O O Si Si Si O O O Si O O O O Si O O O O Si O O O O Si Si O O Si Si O O Si O O O O O Si Si Si Si O O O Si O O O Si O O Hf O O Hf Hf Hf O O O Hf O O O O Hf O O O Hf O O Hf O O O O Hf O Hf O O Hf O O O O O O Hf Hf Hf O Hf Hf O O O Hf Hf O Hf O O O Hf O Hf O O O O O O O O Hf Hf O O Hf O O O V O O O Ga O O V O O O Ga V O Ga V O O O O Ga", "tags": "010001100100101110101101100111011110100001101111011100001100000110101010222211121121122122122121222111221222211122111111122211121211212121222211111111111111111111111111", "positions_angstrom": [[2.609, 7.785, 8.054], [9.529, 3.962, 9.764], [5.663, 5.964, 8.271], [4.306, 8.141, 6.106], [8.296, 1.01, 5.942], [8.158, 8.378, 11.625], [8.142, 9.892, 11.009], [8.242, 5.737, 7.266], [5.286, 4.387, 8.205], [9.282, 4.473, 11.31], [10.488, 8.053, 6.22], [6.395, 3.799, 7.195], [2.331, 3.867, 13.598], [2.153, 3.563, 5.486], [5.411, 3.74, 9.661], [1.267, 9.714, 9.281], [3.405, 4.316, 12.525], [8.825, 5.439, 5.78], [1.279, 8.122, 8.902], [3.838, 4.085, 7.543], [4.932, 1.16, 10.044], [0.151, 5.227, 11.741], [0.274, 1.742, 5.776], [8.944, 3.104, 12.123], [3.811, 7.444, 13.429], [6.728, 1.001, 6.273], [0.624, 3.317, 6.02], [8.42, 8.837, 16.479], [7.674, 7.001, 9.539], [9.568, 10.338, 10.413], [6.477, 1.127, 7.9], [5.788, 0.211, 9.043], [8.965, 5.699, 14.549], [6.946, 9.97, 9.908], [6.404, 2.584, 11.774], [6.797, 8.0, 7.29], [0.47, 3.445, 9.158], [1.538, 8.068, 5.702], [9.853, 0.628, 7.97], [2.889, 5.972, 6.031], [6.051, 10.086, 5.849], [1.43, 5.642, 10.821], [0.741, 1.893, 9.638], [4.785, 4.361, 5.126], [7.875, 0.49, 12.166], [3.829, 3.022, 11.625], [5.13, 2.604, 10.775], [0.143, 0.396, 9.352], [9.567, 6.902, 5.482], [1.592, 4.453, 9.731], [5.175, 6.573, 13.077], [7.451, 6.98, 11.134], [9.976, 4.324, 5.45], [4.895, 9.647, 8.17], [7.15, 6.618, 8.083], [6.222, 2.207, 5.289], [8.105, 5.56, 11.58], [1.204, 7.122, 10.178], [7.487, 4.775, 5.017], [0.604, 3.731, 7.574], [3.409, 4.463, 6.009], [5.507, 8.925, 6.852], [6.265, 3.812, 5.575], [7.756, 2.075, 12.481], [10.424, 6.118, 16.68], [0.049, 7.833, 7.872], [2.279, 0.7, 14.535], [2.859, 7.511, 6.47], [6.148, 6.936, 14.289], [9.984, 9.557, 5.871], [5.91, 6.978, 11.673], [9.77, 0.587, 6.363], [8.933, 3.579, 21.969], [1.94, 8.83, 21.976], [7.183, 10.244, 22.455], [3.683, 1.184, 23.983], [0.258, 4.716, 20.33], [3.699, 0.666, 18.738], [1.983, 3.272, 19.885], [5.435, 2.331, 23.557], [3.746, 7.414, 20.14], [3.675, 2.163, 20.223], [3.689, 8.876, 23.934], [0.352, 0.792, 18.506], [7.399, 7.392, 19.678], [1.936, 6.108, 22.167], [7.186, 6.435, 23.979], [8.605, 9.553, 17.959], [7.185, 4.994, 22.453], [1.936, 3.581, 21.972], [9.842, 8.603, 15.702], [5.438, 3.577, 21.97], [3.684, 10.243, 22.458], [9.086, 4.696, 18.36], [8.935, 8.828, 21.973], [7.011, 5.745, 18.366], [0.186, 6.435, 23.981], [5.434, 0.857, 22.169], [7.185, 1.186, 23.979], [0.239, 2.211, 20.071], [0.459, 5.839, 18.572], [0.308, 3.529, 15.914], [8.934, 2.332, 23.554], [3.686, 3.626, 23.928], [5.38, 7.052, 18.246], [1.937, 7.58, 23.559], [1.936, 0.858, 22.168], [0.184, 1.186, 23.981], [3.687, 6.433, 23.979], [3.703, 4.723, 20.344], [5.255, 0.985, 14.555], [7.185, 2.212, 20.132], [0.185, 10.245, 22.457], [3.686, 4.994, 22.453], [8.916, 8.685, 19.902], [0.008, 10.234, 13.816], [5.409, 3.297, 19.888], [3.714, 5.947, 18.711], [7.524, 9.753, 15.435], [2.753, 5.844, 15.646], [7.263, 9.966, 20.31], [5.436, 7.58, 23.555], [1.935, 2.331, 23.557], [0.184, 8.876, 23.932], [5.512, 8.468, 19.795], [3.686, 9.902, 20.336], [1.948, 9.887, 18.432], [8.935, 0.855, 22.166], [1.963, 8.53, 19.831], [5.434, 8.829, 21.97], [7.08, 0.803, 18.661], [7.156, 4.732, 20.196], [5.436, 6.106, 22.164], [2.02, 1.883, 18.337], [7.183, 8.877, 23.929], [0.074, 10.0, 20.205], [7.185, 3.628, 23.931], [5.326, 4.588, 18.322], [0.182, 3.628, 23.928], [0.185, 4.996, 22.454], [8.936, 7.58, 23.558], [8.936, 6.107, 22.167], [0.004, 7.457, 19.735], [8.984, 3.268, 19.854], [7.011, 1.504, 16.611], [3.339, 2.868, 15.912], [2.81, 5.559, 11.636], [0.875, 10.128, 15.134], [7.736, 7.38, 16.722], [4.782, 4.995, 13.102], [2.068, 7.119, 18.342], [1.955, 4.046, 15.366], [5.367, 1.868, 18.445], [3.758, 0.324, 16.67], [6.892, 0.88, 15.129], [2.067, 8.635, 15.43], [5.495, 9.879, 18.434], [0.205, 0.498, 16.435], [9.352, 4.536, 16.256], [2.527, 7.2, 14.614], [1.076, 6.871, 13.806], [7.347, 6.162, 15.282], [3.639, 1.3, 15.367], [8.958, 1.697, 18.442], [2.069, 4.603, 18.342], [7.446, 4.769, 16.483], [7.713, 2.047, 14.121], [10.214, 6.931, 15.036]]}, "structure_after_r2SCAN": {"cell_angstrom": [10.5, 10.5, 29.0], "elements": "O O O O O O Si O Si Si Si O O O O O Si Si Si O O O O O O Si Si Si O O O Si O O O O Si O O O O Si O O O O Si Si O O Si Si O O Si O O O O O Si Si Si Si O O O Si O O O Si O O Hf O O Hf Hf Hf O O O Hf O O O O Hf O O O Hf O O Hf O O O O Hf O Hf O O Hf O O O O O O Hf Hf Hf O Hf Hf O O O Hf Hf O Hf O O O Hf O Hf O O O O O O O O Hf Hf O O Hf O O O V O O O Ga O O V O O O Ga V O Ga V O O O O Ga", "tags": "010001100100101110101101100111011110100001101111011100001100000110101010222211121121122122122121222111221222211122111111122211121211212121222211111111111111111111111111", "positions_angstrom": [[2.609, 7.785, 8.054], [9.606, 4.024, 9.761], [5.663, 5.964, 8.271], [4.306, 8.141, 6.106], [8.296, 1.01, 5.942], [8.271, 8.426, 11.588], [8.174, 9.948, 11.014], [8.242, 5.737, 7.266], [5.286, 4.387, 8.205], [9.381, 4.505, 11.315], [10.488, 8.053, 6.22], [6.395, 3.799, 7.195], [2.46, 4.001, 13.681], [2.153, 3.563, 5.486], [5.436, 3.743, 9.664], [1.261, 9.718, 9.281], [3.51, 4.4, 12.562], [8.825, 5.439, 5.78], [1.28, 8.126, 8.901], [3.838, 4.085, 7.543], [4.956, 1.182, 10.066], [0.268, 5.206, 11.769], [0.274, 1.742, 5.776], [9.011, 3.122, 12.079], [4.047, 7.571, 13.485], [6.728, 1.001, 6.273], [0.624, 3.317, 6.02], [8.731, 9.092, 16.676], [7.682, 6.995, 9.54], [9.582, 10.436, 10.418], [6.477, 1.127, 7.9], [5.791, 0.218, 9.052], [9.264, 5.956, 14.778], [6.958, 10.0, 9.932], [6.459, 2.598, 11.799], [6.797, 8.0, 7.29], [0.531, 3.472, 9.158], [1.538, 8.068, 5.702], [9.853, 0.628, 7.97], [2.889, 5.972, 6.031], [6.051, 10.086, 5.849], [1.515, 5.654, 10.823], [0.786, 1.915, 9.617], [4.785, 4.361, 5.126], [7.923, 0.518, 12.208], [3.905, 3.08, 11.684], [5.176, 2.625, 10.803], [0.165, 0.427, 9.342], [9.567, 6.902, 5.482], [1.67, 4.468, 9.724], [5.365, 6.615, 13.187], [7.561, 7.02, 11.143], [9.976, 4.324, 5.45], [4.895, 9.647, 8.17], [7.15, 6.618, 8.083], [6.222, 2.207, 5.289], [8.241, 5.62, 11.603], [1.231, 7.127, 10.18], [7.487, 4.775, 5.017], [0.604, 3.731, 7.574], [3.409, 4.463, 6.009], [5.507, 8.925, 6.852], [6.265, 3.812, 5.575], [7.829, 2.11, 12.494], [10.771, 6.416, 16.897], [0.049, 7.833, 7.872], [2.598, 0.909, 14.731], [2.859, 7.511, 6.47], [6.325, 6.884, 14.434], [9.984, 9.557, 5.871], [6.066, 7.033, 11.779], [9.77, 0.587, 6.363], [9.368, 3.838, 22.208], [2.375, 9.089, 22.215], [7.618, 10.503, 22.694], [4.118, 1.443, 24.222], [0.687, 5.004, 20.552], [4.128, 0.952, 18.98], [2.407, 3.561, 20.118], [5.87, 2.59, 23.796], [4.155, 7.69, 20.404], [4.103, 2.435, 20.462], [4.124, 9.134, 24.174], [0.793, 1.082, 18.754], [7.83, 7.671, 19.903], [2.372, 6.367, 22.406], [7.621, 6.694, 24.218], [8.933, 9.798, 18.155], [7.62, 5.252, 22.692], [2.371, 3.839, 22.211], [10.16, 8.876, 15.906], [5.873, 3.836, 22.21], [4.12, 10.502, 22.697], [9.501, 4.962, 18.59], [9.37, 9.087, 22.212], [7.413, 6.026, 18.611], [0.622, 6.693, 24.22], [5.869, 1.115, 22.408], [7.621, 1.444, 24.218], [0.665, 2.492, 20.317], [0.873, 6.122, 18.779], [0.61, 3.79, 16.138], [9.369, 2.59, 23.793], [4.122, 3.885, 24.168], [5.786, 7.344, 18.509], [2.372, 7.838, 23.798], [2.371, 1.117, 22.407], [0.62, 1.445, 24.22], [4.122, 6.692, 24.218], [4.123, 4.99, 20.593], [5.542, 1.159, 14.795], [7.608, 2.48, 20.352], [0.62, 10.504, 22.696], [4.121, 5.252, 22.692], [9.325, 8.971, 20.132], [0.236, 10.602, 14.089], [5.834, 3.566, 20.125], [4.13, 6.236, 18.982], [7.819, 9.982, 15.628], [2.96, 6.062, 15.68], [7.683, 10.25, 20.537], [5.871, 7.839, 23.794], [2.37, 2.59, 23.796], [0.62, 9.135, 24.171], [5.922, 8.763, 20.034], [4.133, 10.166, 20.572], [2.373, 10.175, 18.701], [9.37, 1.114, 22.406], [2.371, 8.801, 20.071], [5.869, 9.087, 22.209], [7.5, 1.089, 18.86], [7.589, 5.0, 20.435], [5.871, 6.364, 22.403], [2.446, 2.18, 18.575], [7.618, 9.136, 24.168], [0.488, 10.276, 20.443], [7.62, 3.887, 24.17], [5.734, 4.876, 18.578], [0.618, 3.886, 24.167], [0.62, 5.254, 22.693], [9.371, 7.839, 23.797], [9.371, 6.366, 22.406], [0.409, 7.743, 19.93], [9.404, 3.537, 20.089], [7.426, 1.785, 16.768], [3.64, 3.136, 16.014], [2.898, 5.608, 11.638], [1.168, 10.376, 15.343], [8.025, 7.641, 16.878], [4.891, 5.066, 13.14], [2.489, 7.404, 18.575], [2.212, 4.249, 15.455], [5.792, 2.156, 18.659], [4.069, 0.62, 16.921], [7.191, 1.101, 15.317], [2.353, 8.852, 15.508], [5.908, 10.163, 18.659], [0.616, 0.734, 16.703], [9.693, 4.831, 16.508], [2.751, 7.414, 14.659], [1.266, 7.13, 13.893], [7.624, 6.374, 15.477], [3.935, 1.534, 15.571], [9.385, 1.966, 18.678], [2.49, 4.896, 18.575], [7.801, 5.041, 16.748], [7.902, 2.161, 14.136], [10.507, 7.198, 15.238]]}, "run_times": ["melt and quench of 2 cells with the learned potential PET-MAD, 64 runs (168 atoms): 2,579 to 6,578 s each on 4 vCPUs (AMD EPYC, Intel Xeon).", "r²SCAN relaxation, 128 runs (168 atoms): 126 to 1,663 s each on 16 vCPUs (AMD EPYC, Intel Xeon).", "HSE06 single point, 4 runs (168 atoms): 616 to 1,709 s each on 16 vCPUs (AMD EPYC, Intel Xeon)."]}